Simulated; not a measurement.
{"formula": "Na2AgMgF6", "space_group": "P2_1/c", "property": "electric field gradients and quadrupole couplings", "method": {"name": "r²SCAN", "program": "dft", "known_error": "In our tests on 74 crystals, none a known magnet or with a U, 83 quadrupole couplings lay typically 10% from the measured ones, but small ones can be far off, and in four salts with nearly degenerate d orbitals Fe's Mössbauer splittings were mostly 1.6 to 3 times too large."}, "notes": ["The gradients are for atoms at rest. Vzz is the tensor's principal value of largest size. A coupling is the size of eQVzz/h, for the isotope's tabulated quadrupole moment Q (Stone, IAEA, INDC(NDS)-0833, 2021). A site's number counts its element's sites in the structure's order.", "The gradients are those of the magnetic state, whose order, uneven filling of the orbitals or slight distortion can give a site a gradient or an asymmetry that the structure's symmetry forbids. Where it makes a site's atoms differ, the largest is given. An NQR line leaves out the hyperfine field of that order, which would split it.", "The remaining notes are on the crystal's structure and ground state.", "r²SCAN can choose the wrong magnetic order, or give one to a crystal that really has none."], "caution": "The crystal's structure or ground state is in some doubt; see the notes after the results.", "values": {"sites": {"Na": {"Vzz_1e21_V_per_m2": 0.99, "asymmetry": 0.59, "Vzz_axis": "at 87° to its shortest bond (to F)", "isotope": "23Na", "quadrupole_coupling_size_MHz": 2.5, "highest_NQR_line_MHz": 1.32}, "Ag": {"Vzz_1e21_V_per_m2": -19.2, "asymmetry": 0.18}, "Mg": {"Vzz_1e21_V_per_m2": -1.53, "asymmetry": 0.27, "isotope": "25Mg", "quadrupole_coupling_size_MHz": 7.35, "highest_NQR_line_MHz": 2.17}, "F1": {"Vzz_1e21_V_per_m2": 10.5, "asymmetry": 0.12}, "F2": {"Vzz_1e21_V_per_m2": 9.22, "asymmetry": 0.1}, "F3": {"Vzz_1e21_V_per_m2": 3.29, "asymmetry": 0.18}}}, "structure": {"cell": {"a": 5.32, "b": 5.599, "c": 9.914, "beta": 122.31}, "sites": [["Na", "4e", 0.2239, 0.0607, 0.7441], ["Ag", "2a", 0, 0, 0], ["Mg", "2d", 0.5, 0, 0.5], ["F", "4e", 0.1409, 0.1935, 0.4406], ["F", "4e", 0.2304, 0.7102, 0.4191], ["F", "4e", 0.4128, 0.0645, 0.2861]], "relaxed_in": "r²SCAN", "starting_structure": "a calculated one from the Alexandria database"}, "ground_state": {"method": "r²SCAN", "program": "dft", "energy_above_hull_meV_per_atom": 30, "magnetic_order": "antiferromagnetic"}, "notes_on_the_results": {"notes": ["The remaining notes are on the crystal's structure and ground state.", "Without a U, the gap in r²SCAN of a compound with moments on an open d shell can be several times too narrow."]}, "run_times": {"this_property": ["r²SCAN single point with electric field gradients (40 atoms, 96 k-points, spin-polarised): 43 s on 16 vCPUs (AMD EPYC)."]}}